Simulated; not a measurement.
{"formula": "Zr2CoRhAs2", "space_group": "Pm", "property": "band gap", "method": {"name": "HSE06, without phonons or spin–orbit coupling, but for the values that name the coupling", "program": "dft", "known_error": "In our tests on eight compounds of Cr, Fe, Co or Ni without moments, HSE06's gap was always wider than the measured one, by 0.5 to 2.3 eV, about as much as it lay above plain r²SCAN's."}, "notes": ["In our tests on eight semiconductors of Ru or Ir, HSE06's gaps were 0.3 eV wider than measured on average, and r²SCAN's were the nearer in six.", "Coordinates of k are in the reciprocal axes of the conventional cell.", "The remaining notes are on the crystal's structure and ground state.", "r²SCAN puts the magnetic metals Cr, Fe and Co too low in energy beside many of their compounds, so one that has been made can seem unstable, most of all where that element is among its competing phases."], "values": {"band_gap_eV": 1.42, "gap_type": "indirect", "valence_top_at": "Γ", "conduction_bottom_at": "zone-boundary point k = (0.5, 0.5, −0.5)", "least_direct_gap_eV": 1.57, "least_direct_gap_at": "Γ", "band_gap_with_spin_orbit_eV": 1.39}, "structure": {"cell": {"a": 7.292, "b": 4.194, "c": 13.94, "beta": 99.76}, "sites": [["Zr", "1a", 0, 0, 0], ["Zr", "1a", 0.2407, 0, 0.7484], ["Zr", "1a", 0.4882, 0, 0.4875], ["Zr", "1a", 0.7518, 0, 0.2484], ["Zr", "1b", 0.2354, 0.5, 0.2462], ["Zr", "1b", 0.4805, 0.5, 0.9935], ["Zr", "1b", 0.7386, 0.5, 0.7442], ["Zr", "1b", 0.9891, 0.5, 0.4877], ["Co", "1a", 0.0563, 0, 0.1851], ["Co", "1a", 0.3007, 0, 0.9333], ["Co", "1a", 0.8042, 0, 0.4295], ["Co", "1b", 0.3013, 0.5, 0.4283], ["Rh", "1a", 0.5504, 0, 0.6795], ["Rh", "1b", 0.0519, 0.5, 0.6807], ["Rh", "1b", 0.5548, 0.5, 0.1836], ["Rh", "1b", 0.8036, 0.5, 0.9343], ["As", "1a", 0.1178, 0, 0.3688], ["As", "1a", 0.3591, 0, 0.1192], ["As", "1a", 0.6066, 0, 0.8723], ["As", "1a", 0.8626, 0, 0.6107], ["As", "1b", 0.1217, 0.5, 0.8728], ["As", "1b", 0.3608, 0.5, 0.6103], ["As", "1b", 0.6171, 0.5, 0.3726], ["As", "1b", 0.8758, 0.5, 0.1244]], "relaxed_in": "r²SCAN", "starting_structure": "a calculated one from the Open Quantum Materials Database"}, "ground_state": {"method": "r²SCAN", "program": "dft", "energy_above_hull_meV_per_atom": 20, "band_gap_eV": 1.14, "magnetic_order": "none"}, "notes_on_the_results": {"notes": ["The gap with spin–orbit coupling is HSE06's, less the 0.03 eV that the coupling takes from the gap in r²SCAN on this structure."]}, "run_times": {"this_property": ["HSE06 single point with band energies (24 atoms, 40 k-points, bands at 7 k-points): 94 s on 32 vCPUs (AMD EPYC).", "r²SCAN+SOC single point with band energies (24 atoms, 24 k-points, with a search for the band edges over many further k-points): 3.7 min on 16 vCPUs (AMD EPYC).", "Together these used 1.8 vCPU-hours.", "Of these, the runs added for a study of the band edges with spin–orbit coupling (methods run: r²SCAN+SOC) used 59 vCPU-minutes.", "A calculation may also rest on runs that weren't added for it."]}}